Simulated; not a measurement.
{"formula": "BaSn2O2(OH)2", "space_group": "P2_1/m", "property": "point defect", "of": {"defect": "Cl on O's site", "site": ["O", "2e", 0.5289, 0.25, 0.3593]}, "method": {"name": "r²SCAN+rVV10 supercell at one k-point, searched from several starting structures in PBEsol, relaxed in VASP, given its energies by single points in our DFT code, corrected for its size, and set against HSE06's band edges", "program": "VASP 6.6.1 for the supercells' structures, with our DFT code for their energies, our DFT code for the band edges and the permittivity, and pydefect 0.10.1 for the correction", "known_error": "Twenty donors' levels were 0.15 eV from measured ones on average, but the seven deeper than 0.1 eV were 0.4 off and the worst 1.4; formation energies were 0.5 eV off for Schottky and Frenkel pairs, nearly all in halides, and a like calculation of neutral oxygen vacancies was 0.8 eV off. All those tests but the oxygen vacancies' had VASP's energies for the supercells, and not our DFT code's. The cells weren't relaxed again in our DFT code, which would usually change the energies only slightly."}, "notes": ["Charges from +3 to −1 were calculated, in a supercell of 72 atoms whose images lie 10.3 Å apart. There, at one mean-value k-point, away from Γ, VASP relaxed 17 defect structures with PBEsol, and then, with r²SCAN+rVV10, the best at each charge that the defect held. A relaxation stops, often at its first step in the second functional, once it is predicted to gain under 4 meV more in the first or 8 meV in the second, and that gain is counted. One that runs out of steps may have up to 50 meV left. The size correction (after Kumagai and Oba) uses a static permittivity of 7.1 to 15.0 by axis. Of three sites it is on the one that is lowest at a charge of +1, by 0.27 and 0.30 eV in PBEsol. Its other charges were started only there, and on another site its levels may differ. Of the four sites that O has, only three were calculated.", "The remaining notes are on the crystal's structure and ground state.", "The gap in r²SCAN+rVV10 is typically 20 to 30% too narrow, by our tests."], "caution": "Some of these results are doubtful; see the notes after them.", "structure": {"cell": {"a": 7.181, "b": 5.731, "c": 7.514, "beta": 108.46}, "sites": [["Ba", "2e", 0.191, 0.25, 0.4351], ["Sn", "2e", 0.0873, 0.25, 0.8927], ["Sn", "2e", 0.6475, 0.25, 0.1425], ["O", "2e", 0.5289, 0.25, 0.3593], ["O", "2e", 0.7942, 0.25, 0.7081], ["O", "4f", 0.1466, 0.5013, 0.7247], ["H", "2e", 0.6348, 0.25, 0.4805], ["H", "2e", 0.7042, 0.25, 0.7808]], "relaxed_in": "r²SCAN+rVV10", "starting_structure": "a measured one from the Crystallography Open Database"}, "values": {"host_band_gap_eV": 2.65, "stable_charges": [1, -1], "transition_levels": [{"charges": "+1/-1", "above_valence_band_eV": 1.79, "below_conduction_band_eV": 0.86}], "formation_energy_with_fermi_level_at_valence_band_top_eV": {"+1": 0.11, "0": 2.43, "-1": 3.69}, "formation_energy_with_fermi_level_in_mid_gap_eV": 1.44, "growth_for_these_energies": {"chemical_potentials_from_elements_at_0_K_eV": {"Cl": -2.54, "O": -2.93}, "in_equilibrium_with": ["the phases into which the crystal would decompose, in its place", "elemental Sn", "solid BaSnO₃", "solid BaSn(OH)₆ from the Materials Project", "solid BaCl₂ from the Materials Project", "solid SnO₂ from the Materials Project"]}}, "ground_state": {"method": "r²SCAN+rVV10", "program": "our DFT code", "energy_above_hull_meV_per_atom": 30, "magnetic_order": "none"}, "notes_on_the_results": {"notes": ["Aligned by the mean electrostatic potential, HSE06's valence-band top lies 0.28 eV below r²SCAN+rVV10's, and its conduction-band bottom 0.19 eV above r²SCAN+rVV10's, whose gap is 2.19 eV with the supercell's settings. These values leave out spin–orbit coupling, which hardly changes the ground state's gap. Unless it is said below, a deep level stays put while those edges move, so its depth changes by that edge's shift.", "The formation energies and levels are from single points in our DFT code with r²SCAN+rVV10, at the same k-point, on the structures that VASP relaxed: the perfect cell's and the defect's at charges of +1, 0 and −1. The elements' energies are our DFT code's too, as the chemical potentials are. The structures, the spins and the orbitals that decide which states count are VASP's. So are r²SCAN's own gap and band edges above.", "The level (+1/−1) takes more than one electron at once (negative U), and there the charge 0 lies 0.53 eV higher.", "At a charge of +1, it has 1 H at 1.90 Å, where O had 1 H at 0.98 Å, and one H atom has moved 1.0 Å away from the defect's site. At a charge of −1, it has 1 Sn at 2.47 Å, 1 Ba at 2.96 Å and 1 H at 3.00 Å, where O had 1 H at 0.98 Å, 1 Sn at 2.06 Å and 1 Ba at 2.66 Å (of which 1 H is now 3.35 Å away), and lies 0.4 Å off the site, and one H atom has moved 2.6 Å away from the defect's site.", "By these energies the crystal can't form from H₂ and O₂ at 1000 K and 1 bar (−0.71 eV for H and −1.10 eV for O), so, of the growths that its competing phases allow, the one that needs the least of those gases is taken, whether or not it is the best. These energies put the crystal 30 meV per atom above its competing phases of other formulas, which is within the functional's error, so it is taken as level with them, which narrows the chemical potentials' range or fixes them.", "At a charge of −1 the extra electrons spread widely from each of the search's usual starting structures that settled in PBEsol, whose conduction band lies too low. So three distorted starting structures were relaxed again at a k-point where that band lies 0.42 eV higher. The lowest structure that kept those electrons localised was relaxed in r²SCAN+rVV10 at the usual k-point, and kept them there too.", "The supercell's shape and volume were held, and the strain around this Cl reaches its images, so the formation energies may be too high or too low.", "Only the nearest neighbours are listed, so longer bonds may be left out. HSE06 often makes so wide a gap too narrow, by a few tenths of an eV or, in the widest, by over 2 eV, so levels may lie further from one edge or both than is given, and one just inside the true gap may be missed. The edges' error also passes into the formation energies of charged states, and of those with a shallow or localised carrier.", "The remaining notes are on the crystal's structure and ground state.", "The crystal's relaxation began in space group P2_1 with 18 atoms in the primitive cell, and ended within 0.03 Å of the higher symmetry of space group P2_1/m."]}, "run_times": {"this_property": ["Our DFT code, r²SCAN single point (18 atoms, 36 k-points): 29 s on 4 vCPUs (AMD EPYC).", "Our DFT code, r²SCAN single point (18 atoms, 150 k-points): 12 s on 16 vCPUs (AMD EPYC).", "Our DFT code, r²SCAN single point with band energies, 2 runs (18 atoms, 36 k-points): 11 s (bands at 47 k-points) and 18 s (bands at 93 k-points) on 16 vCPUs (AMD EPYC).", "Our DFT code, r²SCAN single point with band energies (18 atoms, 36 k-points, bands at 27 k-points): 45 s on 4 vCPUs (AMD EPYC).", "Our DFT code, HSE06 single point with band energies (18 atoms, 36 k-points, bands at 2 k-points): 88 s on 16 vCPUs (AMD EPYC).", "Our DFT code, r²SCAN single point with band energies (18 atoms, 64 k-points, bands at 4 k-points): 38 s on 4 vCPUs (Intel Xeon).", "Our DFT code, r²SCAN DFPT Γ-point phonons, permittivity and Born charges with their ground state (18 atoms, 60 k-points, further k-points of its own for the field's response): 46 s on 16 vCPUs (AMD EPYC).", "pydefect, finite-size charge corrections, 17 runs: 2 to 3 s each on 4 vCPUs (AMD EPYC), summing to 38 s.", "Our DFT code, r²SCAN+rVV10 single point, 4 runs (72 atoms, 1 k-point): from 86 s to 2.3 min (spin-polarised) on 4 vCPUs (Intel Xeon), summing to 6.8 min.", "Our DFT code, r²SCAN+rVV10 single point with band energies (18 atoms, 64 k-points, bands at 4 k-points): 72 s on 4 vCPUs (Intel Xeon).", "Its runs, timed or not, include those on the perfect crystal, and any on an element, but not those behind its hull of competing phases."]}}